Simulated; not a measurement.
{"formula": "CsCrF4", "space_group": "P-62m", "property": "infrared spectrum", "method": {"name": "r²SCAN+U (U = 1 eV on Cr), from the harmonic vibrations at Γ and the Born charges, with those charges from Berry phases, and with the electronic permittivity in HSE06", "program": "dft", "known_error": "In our tests of r²SCAN on 200 measured infrared and Raman lines of 41 crystals, half of the frequencies were within 1.6% and nine in ten within 7%, soft ones worst, but no intensity was compared with a measurement; none of those tests was on a magnet."}, "notes": ["In our tests HSE06's electronic permittivity was 5% below the measured one in MnO, and 7 to 25% below PBEsol+U's in four oxides.", "By symmetry, the optical modes are 6A1′ + 6E″, seen in Raman spectra alone; 4A2″, seen in infrared spectra alone; 11E′, seen in both Raman and infrared spectra; and A1″ + 6A2′, seen in neither.", "Only a few kinds of bond are examined in naming a mode's motion, so it may also stretch others.", "The magnetic order has less symmetry than the atoms, and the modes are averaged over its domains, so any splitting that it causes is left out.", "The lines are at their harmonic, transverse frequencies. Stability away from Γ wasn't calculated. Intensities are areas, averaged over directions and for a mole of the formula as it's written. A relative one has the largest as 100, and is null where symmetry forbids the line. Brackets give the direction of the field that is absorbed. Only the main shares of the kinetic energy are given.", "The remaining notes are on the crystal's structure and ground state.", "In our tests on five chlorides and bromides, the gap in r²SCAN with a U was up to 1.5 eV too narrow. We have tested no fluoride, whose gap may be several eV too narrow.", "r²SCAN+U can choose the wrong magnetic order, or give one to a crystal that really has none."], "caution": "The crystal's structure or ground state is in some doubt; see the notes after the results.", "values": {"infrared_active_lines": 15, "strongest_line_cm-1": 552, "its_intensity_km_per_mol": 674, "total_intensity_km_per_mol": 1659, "highest_polar_longitudinal_frequency_cm-1": 647, "lines": [{"frequency_cm-1": 46, "symmetry": "E′ (⊥ c)", "relative_intensity": 1, "raman_active": true, "kinetic_energy": "Cs 81%"}, {"frequency_cm-1": 47, "symmetry": "E″", "relative_intensity": null, "raman_active": true, "kinetic_energy": "Cs 97%"}, {"frequency_cm-1": 56, "symmetry": "A2′", "relative_intensity": null, "raman_active": false, "kinetic_energy": "Cs 94%"}, {"frequency_cm-1": 65, "symmetry": "A1′", "relative_intensity": null, "raman_active": true, "kinetic_energy": "Cs 99%"}, {"frequency_cm-1": 69, "symmetry": "A2′", "relative_intensity": null, "raman_active": false, "kinetic_energy": "F 65%, Cr 29%"}, {"frequency_cm-1": 72, "symmetry": "A2″ (∥ c)", "relative_intensity": 4, "raman_active": false, "kinetic_energy": "Cs 49%, F 29%, Cr 22%"}, {"frequency_cm-1": 87, "symmetry": "E″", "relative_intensity": null, "raman_active": true, "kinetic_energy": "F 59%, Cr 38%"}, {"frequency_cm-1": 88, "symmetry": "E′ (⊥ c)", "relative_intensity": 9, "raman_active": true, "kinetic_energy": "Cs 65%, F 25%"}, {"frequency_cm-1": 125, "symmetry": "E′ (⊥ c)", "relative_intensity": 0, "raman_active": true, "kinetic_energy": "F 85%"}, {"frequency_cm-1": 154, "symmetry": "E′ (⊥ c)", "relative_intensity": 0, "raman_active": true, "kinetic_energy": "F 81%, Cr 18%"}, {"frequency_cm-1": 172, "symmetry": "A1′", "relative_intensity": null, "raman_active": true, "kinetic_energy": "F 79%, Cr 21%"}, {"frequency_cm-1": 177, "symmetry": "E″", "relative_intensity": null, "raman_active": true, "kinetic_energy": "F 100%"}, {"frequency_cm-1": 177, "symmetry": "A2′", "relative_intensity": null, "raman_active": false, "kinetic_energy": "F 96%"}, {"frequency_cm-1": 182, "symmetry": "A2″ (∥ c)", "relative_intensity": 1, "raman_active": false, "kinetic_energy": "F 99%"}, {"frequency_cm-1": 182, "symmetry": "A1″", "relative_intensity": null, "raman_active": false, "kinetic_energy": "F 100%"}, {"frequency_cm-1": 194, "symmetry": "E″", "relative_intensity": null, "raman_active": true, "kinetic_energy": "F 98%"}, {"frequency_cm-1": 216, "symmetry": "A1′", "relative_intensity": null, "raman_active": true, "kinetic_energy": "F 98%"}, {"frequency_cm-1": 217, "symmetry": "E′ (⊥ c)", "relative_intensity": 0, "raman_active": true, "kinetic_energy": "F 98%"}, {"frequency_cm-1": 232, "symmetry": "E′ (⊥ c)", "relative_intensity": 0, "raman_active": true, "kinetic_energy": "F 95%"}, {"frequency_cm-1": 258, "symmetry": "E″", "relative_intensity": null, "raman_active": true, "kinetic_energy": "F 62%, Cr 38%"}, {"frequency_cm-1": 271, "symmetry": "A2′", "relative_intensity": null, "raman_active": false, "kinetic_energy": "F 70%, Cr 30%"}, {"frequency_cm-1": 275, "symmetry": "A2″ (∥ c)", "relative_intensity": 19, "raman_active": false, "kinetic_energy": "F 64%, Cr 36%"}, {"frequency_cm-1": 283, "symmetry": "E′ (⊥ c)", "relative_intensity": 11, "raman_active": true, "kinetic_energy": "F 80%, Cr 20%"}, {"frequency_cm-1": 299, "symmetry": "A1′", "relative_intensity": null, "raman_active": true, "kinetic_energy": "F 98%"}, {"frequency_cm-1": 328, "symmetry": "A1′", "relative_intensity": null, "raman_active": true, "kinetic_energy": "F 58%, Cr 42%"}, {"frequency_cm-1": 350, "symmetry": "E′ (⊥ c)", "relative_intensity": 2, "raman_active": true, "kinetic_energy": "F 78%, Cr 22%"}, {"frequency_cm-1": 505, "symmetry": "E″", "relative_intensity": null, "raman_active": true, "kinetic_energy": "F 78%, Cr 22%", "motion": "stretches Cr–F"}, {"frequency_cm-1": 506, "symmetry": "A2″ (∥ c)", "relative_intensity": 71, "raman_active": false, "kinetic_energy": "F 79%, Cr 21%", "motion": "stretches Cr–F"}, {"frequency_cm-1": 506, "symmetry": "A2′", "relative_intensity": null, "raman_active": false, "kinetic_energy": "F 100%", "motion": "stretches Cr–F"}, {"frequency_cm-1": 552, "symmetry": "E′ (⊥ c)", "relative_intensity": 100, "raman_active": true, "kinetic_energy": "F 65%, Cr 35%", "motion": "stretches Cr–F"}, {"frequency_cm-1": 561, "symmetry": "E′ (⊥ c)", "relative_intensity": 4, "raman_active": true, "kinetic_energy": "F 77%, Cr 23%", "motion": "stretches Cr–F"}, {"frequency_cm-1": 571, "symmetry": "A2′", "relative_intensity": null, "raman_active": false, "kinetic_energy": "F 64%, Cr 36%", "motion": "stretches Cr–F"}, {"frequency_cm-1": 601, "symmetry": "E′ (⊥ c)", "relative_intensity": 22, "raman_active": true, "kinetic_energy": "F 76%, Cr 24%", "motion": "stretches Cr–F"}, {"frequency_cm-1": 618, "symmetry": "A1′", "relative_intensity": null, "raman_active": true, "kinetic_energy": "F 66%, Cr 34%", "motion": "stretches Cr–F"}]}, "structure": {"cell": {"a": 9.609, "c": 3.881}, "sites": [["Cs", "3f", 0.4272, 0, 0], ["Cr", "3g", 0.7746, 0, 0.5], ["F", "3f", 0.7785, 0, 0], ["F", "3g", 0.1676, 0, 0.5], ["F", "6k", 0.1613, 0.7219, 0.5]], "relaxed_in": "r²SCAN+U (U = 1 eV on Cr)", "starting_structure": "a measured one from the Crystallography Open Database"}, "ground_state": {"method": "r²SCAN+U", "program": "dft", "energy_above_hull_meV_per_atom": 0, "magnetic_order": "antiferromagnetic"}, "notes_on_the_results": {"notes": ["The Born charges, as means over directions and each element's atoms, are 1.34 for Cs, 3.22 for Cr and −1.14 for F. A line's dipole needn't follow from the mean Born charges, since their principal values run from −2.48 to −0.57 for F.", "The remaining notes are on the crystal's structure and ground state.", "In its magnetic order, a distortion shifts atoms by up to 0.01 Å, which is averaged out in the structure that is given."]}, "run_times": {"this_property": ["r²SCAN+U finite-difference Γ-point phonons with their ground state (36 atoms, 16 k-points, spin-polarised): 9.2 min on 16 vCPUs (AMD EPYC).", "r²SCAN+U single point with Berry-phase polarisation, 41 runs (36 atoms, 3×3×3 k-mesh, spin-polarised): 18 to 46 s each on 16 vCPUs, summing to 22 min.", "HSE06 single point (36 atoms, 6 k-points, spin-polarised): 59 s on 16 vCPUs (AMD EPYC).", "HSE06 DFPT permittivity and Born charges with their ground state (36 atoms, 6 k-points, spin-polarised): 15 min on 32 vCPUs (Intel Xeon).", "Together these used 17 vCPU-hours."]}}